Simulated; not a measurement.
{"material": "amorphous B₆₈N₃₂ at 3.021 g/cm³", "nominal_atomic_percent": {"B": 68.0, "N": 32.0}, "how_its_cells_were_made": "Learned potentials (NEPs) cooled 6 melts of about 100 atoms (starting temperature 4500 to 4800 K) at 9.9 to 42 K/ps, at the stated density. Of several coolings of each, the amorphous one of lowest energy was annealed by the learned potential PET-MAD. The amorphous ones were 4 from NEP89. VASP, in r²SCAN+rVV10 without spin, then relaxed each glass's atoms at 0 K. Springs hindered gas molecules from forming while it was hot. The density is an input. So fast a quench leaves far more dangling bonds than a real film has, and the composition may really crystallise or unmix.", "cells": 4, "density": {"method": "It's an input.", "g_per_cm3": 3.02}, "pressure": {"method": "The static pressure at that density, in r²SCAN+rVV10 by our DFT code.", "known_error": "It was within 1.5 GPa of VASP's in 19 films. It depends on the quench, and isn't a prediction of a deposited film's stress.", "gpa": 9.7}, "thermal_conductivity": {"method": "Calculated by the harmonic theory of Allen and Feldman, in r²SCAN+rVV10 without spin, by our plane-wave PAW DFT code. That relaxed each cell's atoms again at its volume, to 0.003 eV/Å, and found its force constants by perturbation theory, at 500 eV and the k-point (¼, ¼, ¼). They were interpolated to 4×4×4 wavevectors, with the long-ranged forces of the Born charges. Those forces are left out in cells 1 and 2, and the levels there are smeared by 0.05 eV. A mode's diffusivity sums its couplings to the others by the heat flux, and we gave that sum's delta function a Gaussian's standard deviation of 2.5 meV, which is four spacings of the lower half of the modes. The modes have Bose–Einstein statistics, and the structure is frozen at every temperature. Anharmonicity, the long free paths of sound waves, any electrons' heat and a film's interfaces are left out.", "known_error": "It failed its check, and can read far too low. For 17 films of silicon nitride, silicon and carbon at room temperature, it gave a median 0.7 of the measured value, and 0.4 to 1.0 for eight in ten. It told them apart no better than one constant does. Hydrogenated silicon came out at a third of the measured value, and a bulk diamond-like carbon at under a tenth. Three carbon films read 0.8 to 1.5 at room temperature, and 0.4 to 0.9 at 100 K.", "numerical_tests": "In tests on ten networks' cells, more k-points moved the value at 300 K by 1% or less, and the Born charges' forces by up to 3%. Twice the atoms raised silicon's by 11%. VASP's force constants, with our own sum, agreed within about 1% in one cell.", "cautions": ["Some of these results are doubtful; see the notes after them."], "at_300_k_w_per_m_k": 2.19, "its_standard_error_over_the_cells": 0.05, "by_cell_at_300_k_w_per_m_k": {"1": 2.08, "2": 2.28, "3": 2.27, "4": 2.12}, "thermal_diffusivity_at_300_k_mm2_per_s": 0.835, "by_temperature_w_per_m_k": {"100 K": 0.489, "150 K": 0.957, "200 K": 1.43, "250 K": 1.84, "300 K": 2.19, "400 K": 2.68, "500 K": 3.0, "600 K": 3.2}, "notes_on_the_results": {"cautions": ["In every cell, halving or doubling the Gaussian changes the value at 300 K by 10 to 15%.", "In every cell, halving or doubling the Gaussian changes the value at 100 K by 33 to 45%.", "Cell 2: Its response to a field was very uneven, or off by over 10% by the program's estimate, so it was run again without the field."]}}, "minimum_thermal_conductivity": {"method": "Cahill and Pohl's formula, for comparison, with the speeds of sound from Voigt's averages of VASP's r²SCAN+rVV10 elastic constants. For those a learned potential proposed how the ions follow a strain.", "known_error": "For 17 films, the value at 300 K was a median 0.75 of the measured one, and 0.55 to 1.5 for eight in ten. It told them apart no better than one constant does.", "longitudinal_and_transverse_speeds_km_per_s": [14.3, 8.81], "at_300_k_w_per_m_k": 1.9, "at_high_temperature_w_per_m_k": 5.1}, "thermodynamics": {"method": "Our harmonic sums over the same r²SCAN+rVV10 modes of our DFT code, at constant volume.", "known_error": "They weren't checked against measurements. They leave out anharmonicity, expansion, the glass transition and the configurational entropy.", "heat_capacity_j_per_g_k": {"100 K": 0.0936, "150 K": 0.253, "200 K": 0.456, "250 K": 0.667, "300 K": 0.867, "400 K": 1.19, "500 K": 1.43, "600 K": 1.59}, "vibrational_entropy_at_300_k_j_per_k_and_mole_of_atoms": 5.46, "zero_point_energy_mev_per_atom": 141.0}, "vibrations": {"method": "Our sums over the same harmonic r²SCAN+rVV10 modes and Allen–Feldman diffusivities of our DFT code, with the cells pooled. A participation ratio is 1 where all atoms share a mode's energy equally.", "known_error": "They weren't checked against measurements. In four cells of various glasses, VASP's wavenumbers agreed within about 5 cm⁻¹ (root mean square). So small a cell describes the lowest band poorly, and overstates a localised mode's participation ratio.", "columns": ["per cent of the modes", "their mean diffusivity in mm²/s", "per cent of the conductivity at 300 K", "their mean participation ratio at Γ", "per cent of the infrared intensity at Γ, by the Born charges of cells 3 and 4"], "by_wavenumber_per_cm": {"0 to 100": [0.1, 8.59, 2.1, null, 0.0], "100 to 200": [1.4, 2.945, 11.1, 0.13, 2.0], "200 to 300": [3.7, 1.613, 15.5, 0.35, 1.9], "300 to 400": [6.8, 1.013, 16.0, 0.45, 2.8], "400 to 500": [9.4, 0.844, 15.8, 0.49, 2.9], "500 to 600": [11.0, 0.768, 14.2, 0.52, 3.1], "600 to 700": [11.4, 0.699, 10.9, 0.52, 4.5], "700 to 800": [11.0, 0.56, 6.8, 0.5, 5.4], "800 to 900": [10.7, 0.396, 3.6, 0.45, 10.5], "900 to 1000": [11.4, 0.294, 2.2, 0.41, 19.1], "1000 to 1100": [10.2, 0.227, 1.1, 0.38, 19.7], "1100 to 1200": [7.5, 0.154, 0.4, 0.26, 13.7], "1200 to 1300": [4.0, 0.085, 0.1, 0.14, 9.2], "1300 to 1400": [0.9, 0.03, 0.0, 0.06, 3.9], "1400 to 1500": [0.5, 0.024, 0.0, 0.03, 1.2]}}, "notes_on_the_results": {"remarks": ["2 of the 6 melts ended with crystallites or stacked layers, and are left out."]}, "run_times": ["r²SCAN+rVV10 relaxation, perturbation theory and Allen–Feldman sums in our DFT code, 2 runs (100 atoms): 223 to 228 s each on 16 vCPUs (AMD EPYC).", "r²SCAN+rVV10 relaxation, perturbation theory with a field and Allen–Feldman sums in our DFT code, 3 runs (100 atoms): 304 to 346 s each on 16 vCPUs (AMD EPYC)."]}